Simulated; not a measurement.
{"material": "amorphous Hf₅₉Si₂₉Y₁₂ oxide", "nominal_atomic_percent": {"Hf": 20.07, "O": 65.99, "Si": 9.86, "Y": 4.08}, "how_its_cells_were_made": "The learned potential PET-MAD-S 1.6 cooled 6 melts of about 100 atoms (starting temperature 4200 to 4500 K) at 93 to 99 K/ps, with its pressure corrected to DFT's, to 45% of their starting temperature, and then to 300 K in a few ps. VASP, in r²SCAN+rVV10 without spin, then relaxed each glass's atoms and volume at 0 K. Springs kept the hot anions from pairing. So fast a quench leaves more disorder than a real glass has, and the composition may really crystallise or unmix.", "cell": "Number 4 of 6. One cell's values scatter about the glass's.", "atoms_in_the_cell": {"Hf": 20, "O": 66, "Si": 10, "Y": 4}, "structure": {"method": "A learned potential's quench, last relaxed in r²SCAN+rVV10 by our DFT code.", "cubic_cell_side_angstrom": 10.788, "positions_angstrom": {"Hf": [[4.98, 8.1, 3.43], [4.92, 6.28, 8.72], [8.5, 1.85, 8.02], [7.34, 3.02, 2.18], [2.25, 6.11, 0.68], [10.66, 0.42, 2.58], [7.75, 5.01, 9.42], [6.27, 2.19, 5.53], [9.2, 8.33, 9.18], [6.2, 6.16, 5.87], [5.32, 4.88, 0.83], [3.46, 1.06, 3.9], [8.88, 10.1, 6.44], [2.71, 2.89, 1.3], [0.13, 4.56, 9.38], [1.64, 8.97, 4.65], [9.48, 3.21, 4.69], [2.45, 2.98, 6.92], [7.26, 10.75, 3.3], [6.16, 8.08, 0.55]], "O": [[2.64, 2.82, 3.28], [7.6, 2.08, 4.04], [4.05, 2.42, 5.4], [10.29, 8.19, 0.71], [9.08, 3.73, 8.65], [0.66, 5.86, 7.22], [8.88, 8.32, 7.28], [1.24, 6.27, 9.58], [10.08, 1.02, 7.02], [4.91, 8.16, 9.55], [3.22, 5.52, 7.93], [7.83, 8.79, 10.52], [4.88, 7.45, 6.97], [3.97, 5.88, 10.46], [2.23, 8.0, 7.88], [8.26, 3.09, 6.26], [1.5, 0.37, 4.16], [3.23, 10.33, 9.53], [4.66, 6.46, 4.47], [8.18, 9.75, 4.69], [3.15, 9.49, 6.04], [7.28, 0.83, 6.63], [4.47, 2.97, 0.05], [1.9, 1.05, 6.63], [7.21, 4.05, 0.45], [3.3, 9.34, 3.39], [6.84, 5.99, 7.8], [6.44, 6.34, 10.42], [6.37, 9.19, 2.36], [2.11, 8.19, 0.2], [0.79, 2.01, 1.26], [9.97, 1.01, 4.47], [5.52, 10.18, 10.62], [1.38, 7.07, 5.01], [8.93, 10.57, 2.0], [5.57, 9.01, 5.14], [0.94, 6.57, 2.18], [0.18, 8.95, 3.15], [8.51, 10.59, 8.64], [5.11, 9.97, 7.7], [9.48, 2.46, 2.33], [1.09, 10.32, 1.03], [0.31, 9.92, 5.96], [3.43, 4.88, 1.9], [9.26, 6.32, 9.43], [0.2, 9.35, 9.4], [7.49, 6.79, 4.6], [5.67, 4.33, 9.14], [1.16, 3.27, 8.36], [9.98, 4.17, 0.33], [5.57, 3.77, 2.61], [2.24, 4.63, 5.58], [3.51, 1.02, 1.88], [4.05, 2.48, 8.17], [10.38, 5.02, 4.91], [5.84, 4.27, 5.56], [0.54, 2.67, 5.51], [5.49, 0.74, 4.2], [4.34, 7.82, 1.5], [1.68, 4.23, 0.13], [6.79, 1.23, 1.64], [9.09, 7.02, 2.58], [6.56, 1.93, 9.21], [6.52, 6.46, 2.18], [8.22, 4.59, 3.33], [9.37, 1.7, 10.51]], "Si": [[4.71, 9.75, 9.25], [5.15, 2.78, 9.31], [1.92, 6.48, 8.1], [4.65, 8.99, 6.45], [0.45, 0.99, 5.66], [0.92, 5.61, 5.58], [10.52, 7.62, 2.26], [0.75, 9.04, 0.11], [10.12, 2.65, 0.81], [7.86, 6.17, 3.15]], "Y": [[3.95, 4.4, 4.12], [1.75, 10.06, 7.9], [7.69, 0.26, 10.71], [3.37, 9.84, 1.07]]}}, "density": {"method": "The volume that VASP's r²SCAN+rVV10 gave after the learned potential's quench.", "known_error": "It was 4% from the measured density (root mean square) in 45 oxide glasses and dense films.", "g_per_cm3": 6.96}, "thermal_conductivity": {"method": "Calculated by the harmonic theory of Allen and Feldman, in r²SCAN+rVV10 without spin, by our plane-wave PAW DFT code. That relaxed the cell's atoms again at its volume, to 0.003 eV/Å, and found its force constants by perturbation theory, at 500 eV and Γ. They were interpolated to 4×4×4 wavevectors, with the long-ranged forces of the Born charges. A mode's diffusivity sums its couplings to the others by the heat flux, and we gave that sum's delta function a Gaussian's standard deviation of 1.2 meV, which is four spacings of the lower half of the modes. The modes have Bose–Einstein statistics, and the structure is frozen at every temperature. Anharmonicity, the long free paths of sound waves, any electrons' heat and a film's interfaces are left out.", "known_error": "It usually reads low, and it failed its check on films. For about 55 bulk oxide glasses at room temperature, it gave a median 0.8 of the measured value, and 0.65 to 1.1 for eight in ten. About a quarter of those were measured as diffusivities, which we multiplied by our own heat capacities. For 19 oxide and nitride films the median was 0.8 too, but that range was 0.5 to 1.6, and it predicted the changes between one laboratory's films no better than assuming none. In–Zn and In–Ga–Zn oxides read 0.45 to 0.75, and no oxide of Hf or Zr could be checked. Other temperatures are nearly unchecked, and the cold values can be much lower still, as Si₃N₄'s was at 100 K.", "cautions": ["Some of these results are doubtful; see the notes after them."], "at_300_k_w_per_m_k": 0.725, "along_x_y_and_z_at_300_k_w_per_m_k": [0.704, 0.682, 0.789], "by_temperature_w_per_m_k": {"100 K": 0.38, "150 K": 0.508, "200 K": 0.603, "250 K": 0.673, "300 K": 0.725, "400 K": 0.792, "500 K": 0.832, "600 K": 0.856}, "notes_on_the_results": {"cautions": ["In this cell, some interpolated modes away from Γ are imaginary, and are left out."]}}, "dielectric_response": {"method": "Perturbation theory in r²SCAN+rVV10 by our DFT code, on a shifted 2×2×2 mesh, with the ions' part from the harmonic modes at Γ. One soft mode can dominate that part in a cell.", "known_error": "These weren't themselves checked against measurements. In 356 oxide cells both constants were a median 2% above those of a method in VASP, whose static constant erred by about 25% against measured oxides. That one was 1.6 to 1.8 times too high for five of nine films with much La or Zr, and only 0.4 to 0.6 of the four highest measured constants, those of Nb₂O₅, SrTa₂O₆, LaLuO₃ and a bismuth borate.", "electronic_dielectric_constant": 3.69, "static_dielectric_constant": 16.2, "mean_born_charges_e": {"Hf": 4.8, "O": -2.22, "Si": 3.48, "Y": 3.88}}, "run_times": ["r²SCAN+rVV10 relaxation, perturbation theory with a field and Allen–Feldman sums in our DFT code (100 atoms): 731 s on 16 vCPUs (AMD EPYC)."]}